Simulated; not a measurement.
{"formula": "In2SnTe", "space_group": "I-42d", "property": "shifts of the vibrations at Γ with pressure", "method": {"name": "harmonic modes at Γ, from force constants by displacements in r²SCAN+rVV10, in cells with 1% less and more volume, with the shape and atoms relaxed", "program": "The DFT code, with our own scripts for the modes and their slopes", "known_error": "In our tests on 14 insulators without moments, half of 62 measured slopes, all under 10 cm⁻¹ per GPa, were met within 0.4, and nine in ten within 1.1."}, "notes": ["A Grüneisen parameter is −d ln ν/d ln V, and a slope is that times the frequency over the bulk modulus, both at zero pressure and 0 K.", "Under 50 cm⁻¹ neither a Grüneisen parameter nor a slope counts as a value, since a small error in the forces can change them much.", "In our tests, two codes' Grüneisen parameters differed by up to 0.15 for lines above 170 cm⁻¹, and mostly by up to 0.4 for those from 90 to 150, and none under 90 was compared. For a line near 90 cm⁻¹ that pressure softens fast, they were −5.9 and −4.4.", "Polar modes are taken at their transverse frequencies.", "The values leave out spin–orbit coupling.", "The remaining notes are on the crystal's structure and ground state.", "With spin–orbit coupling a gap in r²SCAN+rVV10 is usually too narrow, so it needn't be nearer the real one than the gap without."], "caution": "The crystal's structure or ground state is in some doubt; see the notes after the results.", "structure": {"cell": {"a": 6.566, "c": 13.315}, "sites": [["In", "8d", 0.2298, 0.25, 0.125], ["Sn", "4a", 0, 0, 0], ["Te", "4b", 0, 0, 0.5]], "relaxed_in": "r²SCAN+rVV10", "starting_structure": "a calculated one from the Alexandria database"}, "values": {"highest_mode_slope_cm-1_per_GPa": 6.2, "highest_mode_gruneisen_parameter": 1.2, "least_gruneisen_parameter_of_modes_from_50_cm-1": -0.7, "modes": [{"frequency_cm-1": 33, "symmetry": "E", "allowed_in": "Raman and infrared", "gruneisen_parameter": null, "slope_cm-1_per_GPa": null, "kinetic_energy_and_motion": "In 59%, Te 21%, Sn 21%"}, {"frequency_cm-1": 46, "symmetry": "E", "allowed_in": "Raman and infrared", "gruneisen_parameter": null, "slope_cm-1_per_GPa": null, "kinetic_energy_and_motion": "In 61%, Sn 27%"}, {"frequency_cm-1": 54, "symmetry": "B2", "allowed_in": "Raman and infrared", "gruneisen_parameter": -0.5, "slope_cm-1_per_GPa": -0.7, "kinetic_energy_and_motion": "In 55%, Sn 25%, Te 19%"}, {"frequency_cm-1": 55, "symmetry": "B1", "allowed_in": "Raman", "gruneisen_parameter": -0.7, "slope_cm-1_per_GPa": -1.0, "kinetic_energy_and_motion": "In 58%, Sn 24%, Te 18%"}, {"frequency_cm-1": 112, "symmetry": "E", "allowed_in": "Raman and infrared", "gruneisen_parameter": 1.8, "slope_cm-1_per_GPa": 5.3, "kinetic_energy_and_motion": "Te 70%, Sn 25%; stretches In–Te"}, {"frequency_cm-1": 113, "symmetry": "B1", "allowed_in": "Raman", "gruneisen_parameter": 2.0, "slope_cm-1_per_GPa": 5.8, "kinetic_energy_and_motion": "Te 81%; stretches In–Te"}, {"frequency_cm-1": 118, "symmetry": "A2", "allowed_in": "neither Raman nor infrared", "gruneisen_parameter": 1.3, "slope_cm-1_per_GPa": 4.0, "kinetic_energy_and_motion": "In 100%; stretches In–Te"}, {"frequency_cm-1": 124, "symmetry": "A1", "allowed_in": "Raman", "gruneisen_parameter": 1.3, "slope_cm-1_per_GPa": 4.2, "kinetic_energy_and_motion": "In 100%"}, {"frequency_cm-1": 124, "symmetry": "B2", "allowed_in": "Raman and infrared", "gruneisen_parameter": 2.2, "slope_cm-1_per_GPa": 7.2, "kinetic_energy_and_motion": "Te 54%, In 46%; stretches In–Te"}, {"frequency_cm-1": 132, "symmetry": "E", "allowed_in": "Raman and infrared", "gruneisen_parameter": 2.1, "slope_cm-1_per_GPa": 7.4, "kinetic_energy_and_motion": "Te 64%, In 35%; stretches In–Te"}, {"frequency_cm-1": 153, "symmetry": "A2", "allowed_in": "neither Raman nor infrared", "gruneisen_parameter": 1.1, "slope_cm-1_per_GPa": 4.5, "kinetic_energy_and_motion": "In 100%"}, {"frequency_cm-1": 165, "symmetry": "E", "allowed_in": "Raman and infrared", "gruneisen_parameter": 1.4, "slope_cm-1_per_GPa": 6.0, "kinetic_energy_and_motion": "Sn 52%, In 42%"}, {"frequency_cm-1": 170, "symmetry": "B1", "allowed_in": "Raman", "gruneisen_parameter": 1.49, "slope_cm-1_per_GPa": 6.6, "kinetic_energy_and_motion": "Sn 65%, In 34%"}, {"frequency_cm-1": 193, "symmetry": "E", "allowed_in": "Raman and infrared", "gruneisen_parameter": 1.27, "slope_cm-1_per_GPa": 6.3, "kinetic_energy_and_motion": "Sn 50%, In 49%"}, {"frequency_cm-1": 199, "symmetry": "B2", "allowed_in": "Raman and infrared", "gruneisen_parameter": 1.2, "slope_cm-1_per_GPa": 6.2, "kinetic_energy_and_motion": "In 51%, Sn 49%"}], "bulk_modulus_GPa": 39, "percent_change_of_axes_for_1_percent_of_volume": {"a": 0.35, "c": 0.31}}, "ground_state": {"method": "r²SCAN+rVV10", "program": "dft", "energy_above_hull_meV_per_atom": 21, "magnetic_order": "none"}, "notes_on_the_results": {"notes": ["A separate calculation of its harmonic spectrum, by frozen waves, found no imaginary mode at its own wavevectors.", "The remaining notes are on the crystal's structure and ground state.", "In r²SCAN+rVV10, a gap as narrow as this crystal's is often half the real one, or less."]}, "run_times": {"this_property": ["r²SCAN+rVV10 relaxation in a fixed cell, 5 runs (8 atoms, 147 k-points): from 6 s (1 step) to 12 s (3 steps) on 16 vCPUs (AMD EPYC), summing to 43 s.", "r²SCAN+rVV10 finite-difference Γ-point phonons with their ground state, 4 runs (8 atoms): from 83 s (147 k-points) to 2.9 min (600 k-points) on 16 vCPUs (AMD EPYC), summing to 9.9 min.", "Together these used 2.8 vCPU-hours."]}}